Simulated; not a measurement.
{"step": "CCHCHCCHC* → CHCCHCHC* + C*", "covered_by": "I*, 3 in the cell, or 3.0 a nm²", "face": "Rh(111)", "about": "Part of a network of reactions for the thermal atomic layer deposition of Rh on itself. The slab was cut from the crystal at rev-vdW-DF2's lattice (a = 3.811 Å), and is 6.6 Å thick, with its lowest 50% of atoms held. In rev-vdW-DF2's tests of this slab with Cl, CO and an adatom, a finer k-mesh than the energies' moved an energy of adsorption by up to 0.01 eV (0.6%), a wider cell (where the site was the same) by 0.04 eV (2.1%), and more held layers by 0.06 eV (3.0%), where the percentages are of those energies' mean size. The clean slab has no moment in rev-vdW-DF2, but r²SCAN+rVV10 has a magnetic state that is 3 meV an atom lower, which isn't used.", "method": "Plane-wave PAW DFT in our DFT code. rev-vdW-DF2 made the structures and vibrations, from starts that learned potentials proposed, and r²SCAN+rVV10, optB88-vdW and RPBE are single points on those structures. optB88-vdW is close kin to rev-vdW-DF2, so their agreement shows little. RPBE has no dispersion, so it binds large fragments too weakly, to the slab and to each other. A star marks what is adsorbed. Energies are electronic, with no zero-point energy unless they say so. PET-MAD ran with D3 dispersion. The slab is Rh64, with its lowest 32 atoms held, in a cell of 1.01 nm² by 25 Å, with a dipole correction. Its k-mesh is 2×2 shifted for structures and 3×3 shifted for energies, which are extrapolated from a Gaussian smearing of 0.2 eV. Each energy had a search for lower electronic states. rev-vdW-DF2's also tested for a magnet, and the other methods have spin only where it found one. In a bond or a structure the slab's atoms are marked (s) and the layer's (l), and z is from the slab's highest atom under the layer alone. Atoms count as bonded within 1.22 times the sum of their covalent radii plus 0.1 Å, and hollows of different stacking aren't told apart. Wavenumbers are with the slab held still, so by the reduced mass the stretch of a bond to one of its atoms is too low, by up to about half where that atom is much the lighter. The layer is held still too, so the stretch of a heavy atom's bond to one of its light atoms can be several times too low. The layer's copies are spectators, and whatever the equation names is added to them. Every structure has that same count, which stay whole on the slab but are arranged anew, and its energy is taken against the layer alone, as its own search arranged it, which needn't be the lowest way. What is added can squeeze the spectators into the rest of a small cell, which can cost more than on a wide face at this coverage. Only a metal atom that is added, bare or in a complex, may bond to spectators, and not if one of its ligands is their like. Any other bond to one counts as another species, and so as another step. Whether such a layer would form, or last at a process's temperature, isn't tested here. Each reactant and product is at its lowest found, in a cell of its own with the whole layer.", "the_layer_alone_in_rev-vdW-DF2": {"copies_by_their_bonds": {"I to 3 Rh": 3}}, "search": "The learned potential PET-MAD began 18 scans and 40 guesses with the bonds half made, tried tops in 64 further arrangements of the spectators, and refined the lowest. DFT tried 3 of its lowest paths, and a lower one may exist. Moves between sites, of the spectators too, are taken to be faster than the step.", "known_errors": ["Against 15 barriers of small molecules on Ru, Rh, Ir and NiAl, derived from measurements (three are those of functionals that match molecular beams, one of them RPBE), the mean absolute error was 0.41 eV (46% of the mean size) in rev-vdW-DF2, 0.50 (55%) in r²SCAN+rVV10, 0.35 (39%) in optB88-vdW and 0.16 (18%) in RPBE. On average rev-vdW-DF2 put the 7 from the gas 0.56 eV (77%) too low, the 5 splittings on the surface 0.29 eV (31%) too low and the 3 recombinations 0.28 eV (22%) too high. In rev-vdW-DF2, 29 differences between them of over 0.2 eV (0.87 on average) were 58% off, and 86% had the right sign. So rev-vdW-DF2 missed our pass mark (0.2 eV and 25%, with differences under 50% off and 85% right in sign). RPBE met it. Trends between faces are barely tested. No measured case had a halogen, a precursor or a large ligand, or was on Mo or a silicide.", "That check is of clean faces. Among spectators only two values were checked, water's binding among O on Ru and CO's barrier to burning among O on Rh (with 0.44 of a layer, against the measured 0.5), and the mean absolute error was 0.18 eV (20% of the mean size) in rev-vdW-DF2, 0.33 (37%) in r²SCAN+rVV10, 0.18 (21%) in optB88-vdW and 0.27 (30%) in RPBE. These are too few for a pass.", "A lower arrangement may exist. A fragment that is no step's reactant has seldom had such a start.", "Of 161 random states and tops on covered faces, a search twice as long from another seed found one lower by over 0.1 eV for 29 (18%), by 1.12 eV at most, and only a higher one for 25. It found one for 1 of the 2 that had none.", "In 14 random cases with no spin in the narrower cells, VASP's r²SCAN+rVV10 gave the saddles' heights over their two ends within 0.008 eV of this program's on average (1.0% of their mean size), and 0.04 eV at worst."], "outcome": "The top is a saddle that was converged on DFT's forces, with a negative curvature along its mode. DFT relaxations from its two sides gave the structures before and after it. Those could stop at 0.05 eV/Å, so either may be a shelf and no true minimum.", "top_above_the_reactants_eV": {"covered": {"rev-vdW-DF2": 1.34, "r²SCAN+rVV10": 1.36, "optB88-vdW": 1.35, "RPBE": 1.41, "range": "0.07 eV, 5% of their mean size (0.02 eV without RPBE)"}, "clean": {"rev-vdW-DF2": 1.34, "r²SCAN+rVV10": 1.43, "optB88-vdW": 1.23, "RPBE": 1.16}}, "top_above_the_products_eV": {"covered": {"rev-vdW-DF2": 1.34, "r²SCAN+rVV10": 1.45, "optB88-vdW": 1.31, "RPBE": 1.34, "range": "0.14 eV, 10% of their mean size (0.14 eV without RPBE)"}, "clean": {"rev-vdW-DF2": 1.1, "r²SCAN+rVV10": 1.2, "optB88-vdW": 1.07, "RPBE": 1.08}}, "reaction_energy_eV": {"covered": {"rev-vdW-DF2": 0.0, "r²SCAN+rVV10": -0.09, "optB88-vdW": 0.04, "RPBE": 0.07, "range": "0.16 eV, of values near zero (0.13 eV without RPBE)", "signs": "differ"}, "clean": {"rev-vdW-DF2": 0.24, "r²SCAN+rVV10": 0.23, "optB88-vdW": 0.16, "RPBE": 0.08}}, "rise_of_the_top_from_the_clean_face_eV": {"rev-vdW-DF2": 0.51, "r²SCAN+rVV10": 0.56, "optB88-vdW": 0.48, "RPBE": 0.69, "range": "0.21 eV, 37% of their mean size (0.08 eV without RPBE)", "signs": "agree"}, "rates": {"about": "By transition-state theory, at kT/h over the highest in free energy of the top and the two sides, with no tunnelling, diffusion or count of equivalent paths. Where two fragments meet, a constant is per site, and is to be multiplied by both coverages. The adsorbate's atoms vibrate harmonically on a rigid slab, with imaginary modes and those under 50 cm⁻¹ raised to that, which understates the entropy of what is loosely bound. They leave out the layer's own vibrations and the entropy of its arrangements.", "°C": [200, 300, 400], "forward": {"rev-vdW-DF2_zero_point_change_to_the_top_eV": -0.06, "rev-vdW-DF2_prefactor_over_the_top_at_300_°C_per_s": "4.6e+12", "log10_rate_constant_per_s": {"rev-vdW-DF2": [-1.1, 1.4, 3.1], "r²SCAN+rVV10": [-1.2, 1.2, 3.0], "optB88-vdW": [-1.1, 1.3, 3.0], "RPBE": [-1.8, 0.8, 2.6], "range": [0.7, 0.6, 0.5], "range_without_RPBE": [0.1, 0.2, 0.1]}}, "backward": {"rev-vdW-DF2_zero_point_change_to_the_top_eV": -0.01, "rev-vdW-DF2_prefactor_over_the_top_at_300_°C_per_s": "4.3e+12", "log10_rate_constant_per_s": {"rev-vdW-DF2": [-1.5, 0.9, 2.7], "r²SCAN+rVV10": [-2.7, 0.0, 1.9], "optB88-vdW": [-1.2, 1.2, 2.9], "RPBE": [-1.6, 0.9, 2.7], "range": [1.5, 1.2, 1.0], "range_without_RPBE": [1.5, 1.2, 1.0]}}}, "in_rev-vdW-DF2": {"apart": {"CCHCHCCHC*": "C to 3 Rh (×2); C to 1 Rh (×2)", "C*": "C to 3 Rh", "CHCCHCHC*": "C to 3 Rh; C to 1 Rh; C to 2 Rh"}, "along_the_path": {"before": {"eV_against_the_top_on_the_structures_mesh": -1.23, "parting_C1–C2_Å": 1.43, "bonded": "C to 3 Rh (×2); C to 1 Rh (×2)"}, "top": {"eV_against_the_top_on_the_structures_mesh": 0.0, "parting_C1–C2_Å": 2.17, "bonded": "C to 3 Rh (×2); C to 1 Rh (×2)"}, "after": {"eV_against_the_top_on_the_structures_mesh": -0.56, "parting_C1–C2_Å": 2.96, "bonded": "C to 3 Rh (×2); C to 2 Rh (×2)"}}, "at_the_top": {"bonds_to_the_slab_Å": {"C1–Rh(s)": [1.89, 1.89, 1.98], "C2–Rh(s)": [2.03], "C4–Rh(s)": [2.04], "C9–Rh(s)": [1.93, 2.02, 2.02]}, "own_bonds_Å": {"C2–H3": 1.09, "C2–C4": 1.35, "C4–C5": 1.43, "C5–H6": 1.09, "C5–C7": 1.37, "C7–H8": 1.09, "C7–C9": 1.44}, "bader_charge_e": -0.77, "bader_charges_e": {"C1": -0.37, "C2": -0.14, "H3": 0.07, "C4": -0.12, "C5": 0.01, "H6": 0.04, "C7": -0.01, "H8": 0.05, "C9": -0.3}, "work_function_eV": {"the_layer_alone": 4.59, "with_it": 4.31}, "wavenumbers_cm-1": "250i 131 209 277 361 403 410 420 493 505 530 535 596 703 744 754 886 989 1033 1099 1125 1314 1451 1472 3041 3049 3086", "to_the_nearest_spectators_Å": ["C7–I(l) 3.50", "H3–I(l) 3.68", "C9–I(l) 4.09"], "structure_Å": "C1 0.00 0.00 1.08; C2 -1.39 -1.39 2.00; H3 -1.89 -0.85 2.81; C4 -0.73 -2.57 2.05; C5 -0.46 -3.47 3.13; H6 -0.63 -3.19 4.17; C7 -0.03 -4.71 2.73; H8 0.19 -5.55 3.40; C9 0.06 -4.83 1.30; Rh(s) 1.31 -0.85 0.02; Rh(s) -0.11 1.56 0.03; Rh(s) -1.48 -0.82 0.05; Rh(s) -0.10 -3.15 0.20; Rh(s) -1.42 -5.49 0.10; Rh(s) 1.31 -5.52 0.01; I(l) -3.06 -6.38 2.21; I(l) -5.42 -0.01 2.20; I(l) 3.96 -3.95 2.17"}}, "run_times": ["a search for a fragment's layers with the learned potential PET-MAD (74 atoms): 710 s on 16 vCPUs (AMD EPYC).", "anneals by molecular dynamics, and relaxations with a learned potential, and not DFT (67 atoms): 91 s on one shared H100.", "relaxations with a learned potential, and not DFT (67 atoms): 1 s on one shared H100.", "rev-vdW-DF2 relaxation of a slab in our DFT code, 5 runs (67 atoms): 32 to 101 s each on 16 vCPUs (AMD EPYC, Intel Xeon).", "rev-vdW-DF2 single point on a slab in our DFT code, with a search for lower electronic states, 4 runs (67 to 76 atoms): 77 to 272 s each on 16 vCPUs (AMD EPYC, Intel Xeon).", "a search for a fragment's poses with the learned potential PET-MAD (73 atoms): 544 s on 16 vCPUs (AMD EPYC).", "a search for a step's saddles with the learned potential PET-MAD, 2 runs (73 to 76 atoms): 404 to 1,367 s each on 16 vCPUs (AMD EPYC, Intel Xeon).", "a search for a fragment's poses among spectators with the learned potential PET-MAD (76 atoms): 318 s on 16 vCPUs (AMD EPYC).", "rev-vdW-DF2 search for a saddle and its ends in our DFT code, with the learned potential PET-MAD choosing the steps (76 atoms): 702 s on 16 vCPUs (AMD EPYC).", "r²SCAN+rVV10 single point on a slab in our DFT code, with a search for lower electronic states, 2 runs (67 to 76 atoms): 167 to 422 s each on 16 vCPUs (AMD EPYC, Intel Xeon).", "optB88-vdW single point on a slab in our DFT code, with a search for lower electronic states, 2 runs (67 to 76 atoms): 42 to 65 s each on 16 vCPUs (AMD EPYC, Intel Xeon).", "RPBE single point on a slab in our DFT code, with a search for lower electronic states, 2 runs (67 to 76 atoms): 52 to 185 s each on 16 vCPUs (AMD EPYC, Intel Xeon).", "rev-vdW-DF2 force constants of an adsorbate by finite differences in our DFT code, 2 runs (76 atoms): 666 to 844 s each on 16 vCPUs (AMD EPYC, Intel Xeon)."]}